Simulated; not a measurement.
{"material": "amorphous DyLaO₃ on monolayer MoS₂", "family": "amorphous insulators on monolayer channels", "design": {"channel": "MoS2", "host": "Dy", "guest": "La", "share": 0.5, "nitrogen": 0}, "what": "one periodic stack of amorphous DyLaO₃ and monolayer MoS₂, with two interfaces", "formula": "Dy21La21Mo12H8O67S24", "method": "A stack is periodic, with one perfect trigonal prismatic sheet of 12 formula units between the two faces of a film of the insulator. The film was melted and quenched alone by the learned potential PET-MAD, with every mass set to 25 u, and four hydrogens on each face, which extra anions balance (two H₂O in an oxide). Restraints kept it within 21 Å, the anions apart, and each hydrogen on an anion near its face. That potential, with D3's dispersion, laid the sheet on the film and set the stack's height. Then r²SCAN+rVV10 relaxed its atoms for up to about eight steps at Γ, and r²SCAN at one other k-point lined up the sheet and the film's middle by the potentials at their atoms. The insulator's edges are medians over 6 cells of the glass alone, which PET-MAD quenched and r²SCAN relaxed. They are from PBE0 with 1/ε∞ of exact exchange, in one snapshot of PET-MAD's zero-point and 300 K vibrations. The sheet is cut from the 2H crystal, as r²SCAN+rVV10 relaxes that. Its edges are the free sheet's in HSE06, each moved as spin–orbit coupling moves r²SCAN's. The code is our DFT code, but for the crystal, the spin–orbit shifts and the glass's ε∞, which are VASP's.", "check_against_measurements": {"summary": "This method failed its check, against 20 barriers for holes by photoemission on MoS₂ and WS₂ of one or more layers. A change of insulator was 1.31 eV off (root mean square), where 0.5 was allowed and predicting no change gives 1.28. The values were 1.0 eV off, and the worst, one each of TiO₂ and ZnO, 2.5 eV. Three changes of channel on silica were 0.95 eV off, against 0.57. Six conduction edges by internal photoemission were from 0.4 eV too low to 1.4 eV too high. These figures are from before hydrogen was tethered to the anions in the melt. The channel's gap, which the barrier for electrons subtracts, is unchecked, as are the density, the permittivity and the bonds.", "properties": {}}, "known_limit": "Where our DFT code holds a lanthanide's 4f shell in the core, it uses pslibrary's PAW files with an added f projector. That projector was set by agreement with VASP, so a repeat in VASP isn't wholly independent.", "caveats": ["The barriers rest on the dipoles of the film's faces, which the potential and the assumed amount of hydrogen set, and the standard errors leave that out. The potential feels no long-range field, and nothing keeps a film unpolarised. So a stack's barriers are for the film's middle, between faces whose own can differ by 2 eV. An insulator that is grown on a sheet may meet it quite differently, and its screening of the sheet's gap isn't included.", "A stack has a gap if r²SCAN gives it over 0.3 eV at its one k-point. The others are averaged in, and the mean is unsound if they are the majority.", "The learned potential treated Dy as Y. DFT has Dy with its 4f shell in the core, so the edges leave out any 4f levels.", "By our own rule, a cell is partly crystallised if its cations' strongest Bragg peak is over half a perfect crystal's. Glassy ones have 0.15 to 0.4 of it, and some lie between.", "The hybrid's gaps of these glasses can miss those of real films by about 2 eV either way. Silica's is 9.9 eV against a measured 8.9 (Afanas'ev and Stesmans, 2000).", "The quick quench leaves defects in some films, such as molecules of water, or silicon with under four anions."], "this_stack": {"electron_barrier_ev": 3.44, "hole_barrier_ev": -0.247, "r2scan_gap_at_one_k_point_ev": 0.773}, "mean_of_all_stacks": {"electron_barrier_ev": 3.378, "hole_barrier_ev": -0.187, "percent_with_a_gap": 100.0}, "partly_crystallised": false, "strongest_bragg_peak_of_the_cations": 0.402, "closest_pair_across_without_hydrogen": {"atoms": "S–O", "angstrom": 2.86}, "hydrogens_on_no_anion": 0, "oxygens_with_two_or_more_hydrogens": 0, "quench_ps": 13.8, "structure_from_learned_potential": {"lattice_angstrom": [[11.0, 0.0, 0.0], [-5.5, 9.526, 0.0], [0.0, 0.0, 25.367]], "sites_fractional": [["Mo", 0.1811, 0.669, 0.0545], ["S", 0.8468, 0.3352, 0.9934], ["S", 0.8486, 0.3368, 0.1159], ["Mo", 0.3462, 0.0002, 0.0549], ["S", 0.0161, 0.6706, 0.9931], ["S", 0.0152, 0.6685, 0.1163], ["Mo", 0.1826, 0.1686, 0.0537], ["S", 0.8509, 0.8364, 0.9967], ["S", 0.8479, 0.8345, 0.1169], ["Mo", 0.3488, 0.5055, 0.0522], ["S", 0.0132, 0.1662, 0.9938], ["S", 0.0179, 0.1718, 0.1159], ["Mo", 0.514, 0.8354, 0.0552], ["S", 0.1796, 0.5026, 0.992], ["S", 0.1819, 0.5015, 0.1146], ["Mo", 0.5166, 0.3367, 0.053], ["S", 0.1811, 0.0007, 0.9929], ["S", 0.1818, 0.0029, 0.1159], ["Mo", 0.68, 0.6684, 0.055], ["S", 0.3488, 0.336, 0.9914], ["S", 0.3518, 0.3419, 0.1117], ["Mo", 0.8477, 0.0024, 0.0564], ["S", 0.5169, 0.6727, 0.9925], ["S", 0.5126, 0.6678, 0.1155], ["Mo", 0.6809, 0.1688, 0.0553], ["S", 0.3481, 0.835, 0.9937], ["S", 0.3472, 0.8345, 0.1167], ["Mo", 0.8492, 0.5037, 0.0545], ["S", 0.5131, 0.1653, 0.9938], ["S", 0.5133, 0.1703, 0.1156], ["Mo", 0.0173, 0.8355, 0.0555], ["S", 0.6838, 0.5052, 0.9926], ["S", 0.6809, 0.5019, 0.1155], ["Mo", 0.0145, 0.3359, 0.054], ["S", 0.6818, 0.0025, 0.9946], ["S", 0.6802, 0.0027, 0.1174], ["O", 0.4136, 0.6399, 0.3517], ["Dy", 0.3317, 0.406, 0.3691], ["O", 0.764, 0.8694, 0.8876], ["O", 0.8893, 0.4746, 0.3845], ["O", 0.6866, 0.574, 0.6192], ["La", 0.8118, 0.6451, 0.7062], ["La", 0.8067, 0.9776, 0.727], ["O", 0.6401, 0.8502, 0.4317], ["O", 0.2798, 0.3865, 0.5456], ["La", 0.4553, 0.3163, 0.6279], ["Dy", 0.1121, 0.2798, 0.2325], ["O", 0.7264, 0.1191, 0.4973], ["O", 0.0701, 0.4372, 0.6318], ["O", 0.9948, 0.1309, 0.4488], ["La", 0.7825, 0.0941, 0.5943], ["O", 0.429, 0.2632, 0.3407], ["O", 0.6403, 0.7101, 0.7297], ["O", 0.948, 0.5689, 0.7437], ["O", 0.2794, 0.0683, 0.5169], ["La", 0.8348, 0.5583, 0.5651], ["O", 0.5922, 0.3799, 0.5342], ["O", 0.6257, 0.7049, 0.5304], ["Dy", 0.2669, 0.6866, 0.4065], ["O", 0.1986, 0.5135, 0.7381], ["O", 0.6589, 0.9141, 0.8021], ["O", 0.253, 0.7367, 0.6005], ["O", 0.2016, 0.2641, 0.8656], ["O", 0.146, 0.4452, 0.3951], ["Dy", 0.8043, 0.468, 0.8241], ["O", 0.4061, 0.4965, 0.6558], ["Dy", 0.7779, 0.1222, 0.2706], ["O", 0.4255, 0.5979, 0.81], ["La", 0.65, 0.0919, 0.8508], ["O", 0.9468, 0.3291, 0.2499], ["Dy", 0.552, 0.1656, 0.5143], ["O", 0.5925, 0.1488, 0.5984], ["O", 0.3067, 0.2655, 0.7507], ["Dy", 0.6553, 0.7265, 0.361], ["O", 0.5581, 0.52, 0.4041], ["O", 0.9607, 0.7921, 0.5352], ["O", 0.5786, 0.2207, 0.4263], ["O", 0.6026, 0.3959, 0.7008], ["Dy", 0.5922, 0.7044, 0.6226], ["O", 0.1787, 0.0076, 0.8149], ["O", 0.8659, 0.1974, 0.3557], ["O", 0.4117, 0.0145, 0.2506], ["O", 0.4224, 0.9503, 0.478], ["O", 0.558, 0.8774, 0.5881], ["La", 0.4263, 0.7828, 0.7653], ["Dy", 0.6594, 0.4009, 0.364], ["La", 0.3956, 0.2406, 0.8361], ["O", 0.1885, 0.2652, 0.3099], ["La", 0.1137, 0.4027, 0.8238], ["O", 0.8578, 0.1744, 0.6771], ["Dy", 0.1077, 0.6199, 0.6808], ["La", 0.9331, 0.3224, 0.4483], ["O", 0.566, 0.9456, 0.6983], ["O", 0.6552, 0.218, 0.3112], ["La", 0.1026, 0.7643, 0.8095], ["O", 0.9042, 0.2076, 0.8773], ["La", 0.3257, 0.0648, 0.4132], ["O", 0.406, 0.1072, 0.6738], ["O", 0.8655, 0.7102, 0.8155], ["La", 0.387, 0.7826, 0.2886], ["La", 0.1876, 0.8229, 0.5196], ["O", 0.5944, 0.4707, 0.809], ["O", 0.1748, 0.1346, 0.6462], ["O", 0.3001, 0.2737, 0.4392], ["O", 0.8798, 0.8451, 0.3969], ["O", 0.2449, 0.531, 0.2491], ["O", 0.9901, 0.9016, 0.7096], ["La", 0.8471, 0.891, 0.4839], ["O", 0.4932, 0.1159, 0.7922], ["O", 0.1465, 0.6716, 0.3284], ["O", 0.1479, 0.9737, 0.3422], ["O", 0.1378, 0.7864, 0.4328], ["Dy", 0.2232, 0.0446, 0.7245], ["Dy", 0.4259, 0.9369, 0.6385], ["La", 0.0103, 0.0564, 0.8504], ["Dy", 0.2922, 0.1204, 0.2848], ["O", 0.9734, 0.6892, 0.6352], ["O", 0.3535, 0.8409, 0.8472], ["O", 0.7798, 0.2733, 0.7925], ["Dy", 0.5227, 0.8325, 0.5051], ["O", 0.9661, 0.0542, 0.5557], ["O", 0.0048, 0.1715, 0.7747], ["O", 0.0255, 0.549, 0.8504], ["Dy", 0.4596, 0.4837, 0.7412], ["La", 0.4846, 0.4831, 0.4911], ["O", 0.2463, 0.8246, 0.7227], ["O", 0.7942, 0.8932, 0.6374], ["O", 0.7694, 0.6186, 0.3291], ["Dy", 0.1626, 0.1832, 0.5104], ["La", 0.9939, 0.0739, 0.3553], ["Dy", 0.9993, 0.9253, 0.6193], ["Dy", 0.6584, 0.7031, 0.8263], ["Dy", 0.0199, 0.442, 0.3243], ["O", 0.0014, 0.4836, 0.5176], ["La", 0.6406, 0.2074, 0.7181], ["Dy", 0.9871, 0.7287, 0.3637], ["O", 0.3993, 0.9077, 0.366], ["O", 0.6383, 0.9088, 0.3122], ["O", 0.9447, 0.0778, 0.2636], ["Dy", 0.191, 0.5256, 0.5616], ["La", 0.117, 0.3008, 0.6883], ["O", 0.6422, 0.3033, 0.8837], ["O", 0.2632, 0.2034, 0.2121], ["O", 0.3197, 0.6537, 0.4893], ["La", 0.6286, 0.0415, 0.393], ["H", 0.4208, 0.028, 0.2129], ["H", 0.5671, 0.1762, 0.2922], ["H", 0.2112, 0.5533, 0.2173], ["H", 0.3209, 0.2268, 0.1811], ["H", 0.9192, 0.2274, 0.9144], ["H", 0.7742, 0.8397, 0.9222], ["H", 0.6509, 0.3307, 0.9201], ["H", 0.3446, 0.7761, 0.8745]]}, "structure_after_r2scan": {"lattice_angstrom": [[11.0, 0.0, 0.0], [-5.5, 9.526, 0.0], [0.0, 0.0, 25.367]], "sites_fractional": [["Mo", 0.2537, 0.6837, 0.0515], ["S", 0.9185, 0.3525, 0.9903], ["S", 0.9224, 0.352, 0.1132], ["Mo", 0.4204, 0.0168, 0.0522], ["S", 0.0877, 0.6853, 0.9901], ["S", 0.0884, 0.6839, 0.1139], ["Mo", 0.254, 0.1839, 0.0511], ["S", 0.9238, 0.8513, 0.9914], ["S", 0.92, 0.8505, 0.1137], ["Mo", 0.4209, 0.5181, 0.0504], ["S", 0.0867, 0.1823, 0.9895], ["S", 0.0858, 0.1852, 0.1118], ["Mo", 0.5873, 0.8503, 0.0518], ["S", 0.2538, 0.5184, 0.9886], ["S", 0.2539, 0.5161, 0.1123], ["Mo", 0.5886, 0.3509, 0.051], ["S", 0.2543, 0.0166, 0.99], ["S", 0.2549, 0.019, 0.1136], ["Mo", 0.7538, 0.6843, 0.0516], ["S", 0.4209, 0.3503, 0.9889], ["S", 0.4227, 0.3527, 0.1112], ["Mo", 0.9195, 0.0168, 0.0516], ["S", 0.5884, 0.6854, 0.9893], ["S", 0.5863, 0.683, 0.113], ["Mo", 0.7545, 0.1837, 0.0524], ["S", 0.4209, 0.851, 0.9902], ["S", 0.42, 0.8496, 0.1136], ["Mo", 0.9214, 0.5191, 0.0519], ["S", 0.5874, 0.181, 0.9909], ["S", 0.5877, 0.1848, 0.1137], ["Mo", 0.0887, 0.8511, 0.0527], ["S", 0.7557, 0.5193, 0.9898], ["S", 0.7537, 0.5175, 0.1132], ["Mo", 0.0868, 0.3513, 0.0503], ["S", 0.753, 0.0166, 0.9901], ["S", 0.7537, 0.0167, 0.1139], ["O", 0.3827, 0.6321, 0.3523], ["Dy", 0.302, 0.3994, 0.3699], ["O", 0.782, 0.8499, 0.8966], ["O", 0.8596, 0.4665, 0.3841], ["O", 0.6575, 0.5603, 0.6245], ["La", 0.7886, 0.6411, 0.7067], ["La", 0.79, 0.9662, 0.7257], ["O", 0.6062, 0.8382, 0.4338], ["O", 0.2452, 0.3823, 0.542], ["La", 0.4555, 0.3206, 0.6447], ["Dy", 0.0791, 0.2681, 0.2346], ["O", 0.7002, 0.1125, 0.4976], ["O", 0.05, 0.437, 0.6336], ["O", 0.9623, 0.1207, 0.4509], ["La", 0.7554, 0.0804, 0.5936], ["O", 0.3992, 0.2549, 0.34], ["O", 0.617, 0.7072, 0.7335], ["O", 0.9408, 0.5716, 0.7457], ["O", 0.2578, 0.0642, 0.5139], ["La", 0.8108, 0.5496, 0.5664], ["O", 0.5775, 0.374, 0.5363], ["O", 0.5866, 0.6854, 0.5322], ["Dy", 0.2351, 0.6802, 0.4062], ["O", 0.1864, 0.4963, 0.7396], ["O", 0.6721, 0.9333, 0.811], ["O", 0.23, 0.7339, 0.6008], ["O", 0.1965, 0.2654, 0.8597], ["O", 0.1157, 0.4375, 0.3946], ["Dy", 0.7721, 0.4722, 0.8167], ["O", 0.3834, 0.4954, 0.6589], ["Dy", 0.7481, 0.1136, 0.2756], ["O", 0.4137, 0.6415, 0.8159], ["La", 0.6663, 0.1171, 0.8585], ["O", 0.9125, 0.319, 0.2494], ["Dy", 0.5257, 0.1569, 0.5164], ["O", 0.5694, 0.1385, 0.6003], ["O", 0.3118, 0.2746, 0.7406], ["Dy", 0.6245, 0.7184, 0.3628], ["O", 0.5253, 0.5096, 0.4052], ["O", 0.9331, 0.7853, 0.5357], ["O", 0.5538, 0.2212, 0.4287], ["O", 0.6276, 0.3917, 0.7112], ["Dy", 0.5625, 0.6936, 0.6231], ["O", 0.1724, 0.0122, 0.8092], ["O", 0.8374, 0.1897, 0.3556], ["O", 0.3772, 0.005, 0.2497], ["O", 0.401, 0.9455, 0.4755], ["O", 0.5319, 0.8684, 0.5882], ["La", 0.4248, 0.8374, 0.7767], ["Dy", 0.6288, 0.3927, 0.3648], ["La", 0.3823, 0.2435, 0.8282], ["O", 0.1611, 0.2567, 0.3094], ["La", 0.0596, 0.3971, 0.8182], ["O", 0.8422, 0.1659, 0.6755], ["Dy", 0.0935, 0.6225, 0.6804], ["La", 0.9014, 0.316, 0.4496], ["O", 0.5551, 0.9415, 0.6983], ["O", 0.6217, 0.2072, 0.3136], ["La", 0.0759, 0.7601, 0.8096], ["O", 0.9107, 0.2032, 0.8856], ["La", 0.2981, 0.0597, 0.4135], ["O", 0.4084, 0.1078, 0.683], ["O", 0.8404, 0.7076, 0.8132], ["La", 0.3581, 0.7765, 0.2901], ["La", 0.1626, 0.8165, 0.5192], ["O", 0.556, 0.4804, 0.8112], ["O", 0.1618, 0.1191, 0.6434], ["O", 0.2626, 0.2594, 0.4373], ["O", 0.8501, 0.8382, 0.3988], ["O", 0.1953, 0.5163, 0.2525], ["O", 0.9705, 0.899, 0.7094], ["La", 0.8153, 0.8825, 0.4856], ["O", 0.5056, 0.0885, 0.7968], ["O", 0.1151, 0.6653, 0.3285], ["O", 0.1177, 0.9659, 0.3412], ["O", 0.1088, 0.7808, 0.432], ["Dy", 0.2054, 0.0394, 0.7204], ["Dy", 0.4074, 0.9325, 0.6412], ["La", 0.0009, 0.0571, 0.8434], ["Dy", 0.2608, 0.1149, 0.2843], ["O", 0.9542, 0.6856, 0.6365], ["O", 0.2958, 0.823, 0.859], ["O", 0.7965, 0.2869, 0.7986], ["Dy", 0.4861, 0.8157, 0.5064], ["O", 0.9415, 0.047, 0.5574], ["O", 0.9925, 0.1722, 0.7703], ["O", 0.9786, 0.545, 0.8543], ["Dy", 0.4083, 0.5084, 0.7481], ["La", 0.4589, 0.4624, 0.4935], ["O", 0.2341, 0.829, 0.721], ["O", 0.7693, 0.8767, 0.6367], ["O", 0.7376, 0.6117, 0.3307], ["Dy", 0.1353, 0.1742, 0.5114], ["La", 0.9686, 0.0682, 0.3592], ["Dy", 0.9759, 0.9136, 0.6181], ["Dy", 0.6388, 0.7118, 0.8285], ["Dy", 0.9908, 0.4357, 0.3249], ["O", 0.9659, 0.472, 0.5204], ["La", 0.6523, 0.1992, 0.7188], ["Dy", 0.9579, 0.7234, 0.3636], ["O", 0.37, 0.8992, 0.3653], ["O", 0.6098, 0.8986, 0.3144], ["O", 0.9162, 0.0698, 0.2639], ["Dy", 0.1605, 0.5195, 0.5614], ["La", 0.1031, 0.2932, 0.6831], ["O", 0.6189, 0.3119, 0.8803], ["O", 0.2407, 0.2067, 0.2093], ["O", 0.2753, 0.6545, 0.4903], ["La", 0.5968, 0.0322, 0.3965], ["H", 0.3886, 0.0187, 0.212], ["H", 0.5333, 0.1625, 0.2948], ["H", 0.1355, 0.5299, 0.2279], ["H", 0.316, 0.2453, 0.184], ["H", 0.9666, 0.2424, 0.9168], ["H", 0.8251, 0.7948, 0.9056], ["H", 0.6215, 0.3612, 0.9119], ["H", 0.2935, 0.7456, 0.8778]]}, "definitions": "The barrier for holes is the channel's valence edge less the insulator's, and that for electrons is the insulator's conduction edge less the channel's. By our own rule, the glass's valence edge passes over one filled level for every 20 anions, which in oxides usually puts it 0.2 to 0.7 eV under the highest, and with nitrogen can put it further. Its conduction edge passes over up to as many empty levels that are spread over fewer than ten atoms.", "run_times": ["r²SCAN and HSE06 on the channel in our DFT code, 2 runs (3 to 12 atoms): 8 to 30 s each on 16 vCPUs (AMD EPYC, Intel Xeon).", "melt, quench and vibrations of the glass with PET-MAD, 6 runs (95 atoms): 1,650 to 1,878 s each on 4 vCPUs (AMD EPYC).", "r²SCAN relaxation of the glass in our DFT code, 6 runs (95 atoms): 185 to 616 s each on 16 vCPUs (AMD EPYC, Intel Xeon).", "levels of the glass in our DFT code, once with HSE06 and twice with dielectric-dependent PBE0, 6 runs (95 atoms): 263 to 731 s each on 16 vCPUs (AMD EPYC, Intel Xeon).", "melt and quench of the film with PET-MAD, 16 runs (117 atoms): 627 to 2,096 s each on 4 vCPUs (AMD EPYC, Intel Xeon).", "relaxation of the sheet on the film with PET-MAD and D3, 16 runs (153 atoms): 317 to 634 s each on 4 vCPUs (AMD EPYC).", "r²SCAN+rVV10 relaxation of the stack in our DFT code, 16 runs (153 atoms): 85 to 170 s each on 16 vCPUs (AMD EPYC)."]}